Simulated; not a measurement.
{"formula": "Fe3Ga", "space_group": "Fm-3m", "property": "relaxed structure and ground state", "method": {"name": "r²SCAN", "program": "dft", "in_general": "The crystal is relaxed with density functional theory in a plane-wave PAW code, using r²SCAN, a meta-GGA functional, with spin. DFT starts from a learned potential's guess (PET-MAD or PET-OMat) where that lies near the starting structure, and from the starting structure too where the guess goes far. A few collinear magnetic orders are tried wherever a moment survives, and the relaxation keeps the starting symmetry unless such an order lowers it. All this is at 0 K, for perfectly ordered crystals, without zero-point energy, spin–orbit coupling, a Hubbard U or long-range dispersion forces.", "caveats": ["In our tests r²SCAN made most magnetic metals' net moments too large, a few by over half. A weak moment can be several times too large, and even a large one may not be real.", "r²SCAN puts the magnetic metals Cr, Fe and Co too low in energy beside many of their compounds, so one that has been made can seem unstable, most of all where that element is among its competing phases. In our tests, the formation energies of CoSb, Co₂P, Zr₂Co, HfCo₂, FeGe, FeSi and Cr₃Si lay about 0.1 to 0.2 eV per atom above measured ones, but those of Pt's alloys with Cr or Fe (CrPt₃, FePt, FePt₃ and Fe₃Pt) lay about as far below.", "Fe–Ga crystals of this composition are usually body-centred cubic, and only partly ordered. This is their fully ordered form, in Fm-3m, with the same cubic axes."]}, "notes": ["r²SCAN puts the magnetic metals Cr, Fe and Co too low in energy beside many of their compounds, so one that has been made can seem unstable, most of all where that element is among its competing phases. In our tests, the formation energies of CoSb, Co₂P, Zr₂Co, HfCo₂, FeGe, FeSi and Cr₃Si lay about 0.1 to 0.2 eV per atom above measured ones, but those of Pt's alloys with Cr or Fe (CrPt₃, FePt, FePt₃ and Fe₃Pt) lay about as far below.", "In our tests r²SCAN made most magnetic metals' net moments too large, a few by over half. A weak moment can be several times too large, and even a large one may not be real."], "structure": {"cell": {"a": 5.794}, "sites": [["Fe", "4a", 0, 0, 0], ["Fe", "8c", 0.25, 0.25, 0.25], ["Ga", "4b", 0.5, 0.5, 0.5]], "relaxed_in": "r²SCAN", "starting_structure": "a calculated one from the Materials Project", "before_relaxation": {"space_group": "Fm-3m", "cell": {"a": 5.783}, "sites": [["Fe", "4a", 0, 0, 0], ["Fe", "8c", 0.25, 0.25, 0.25], ["Ga", "4b", 0.5, 0.5, 0.5]]}}, "values": {"volume_Å3_per_atom": 12.16, "density_g_per_cm3": 8.1, "formation_energy_eV_per_atom": -0.061, "cohesive_energy_eV_per_atom": 4.27, "band_gap_eV": 0.0, "magnetic_order": "ferromagnetic", "net_spin_moment_μB_per_formula_unit": 7.67, "largest_atomic_spin_moment_μB": 2.71}, "notes_on_the_results": {"notes": ["Relaxed Fe₃Ga: space group Fm-3m, 4 atoms in the primitive cell, 12.16 Å³ per atom, 8.10 g/cm³", "Neighbours: Fe1 has 8 Fe at 2.51 Å and 6 Ga at 2.90 Å. Fe2 has 10 Fe (4 at 2.51 and 6 at 2.90 Å) and 4 Ga at 2.51 Å. Ga has 14 Fe (8 at 2.51 and 6 at 2.90 Å).", "Formation energy: −0.061 eV per atom, from ferromagnetic bcc Fe (space group Im-3m) and α-Ga (space group Cmce).", "Magnetism: ferromagnetic, with a net moment of 7.67 μB per formula unit (μ₀M = 1.837 T). The moments within atomic spheres, whose radii are about 0.4 of each atom's shortest bond and so grow with it, are Fe1 2.66, Fe2 2.71, Ga −0.09 μB.", "This is the lowest state found from nine collinear starts. On the structure relaxed from parallel spins, rougher runs with fewer k-points give the states these energies in meV per Fe, by the share of pairs that are opposed: parallel, 0; 1/4 of Fe1–Fe2 at 2.51 Å and 1/3 of Fe2–Fe2 at 2.90 Å, +99; 1/4 of Fe1–Fe2 at 2.51 Å and half of Fe2–Fe2 at 2.90 Å, +129; all of Fe1–Fe2 at 2.51 Å and none of Fe2–Fe2 at 2.90 Å, +423. With each relaxed and with the full k-points, the best other state of this shape lies 113 meV per Fe higher. One opposed order ends in a cell of another shape, which differs from this one by a strain of up to 12%, and lies 58 meV per Fe above this state. That isn't a coupling of the spins, and isn't counted as one. An order that turns over less often, as with two layers up and two down, or unevenly, as with one spin in four, lies closer to parallel spins, at +58 meV per Fe with the full k-points, but isn't counted as the best other state. The list leaves out further states, from +141 up.", "Band gap (r²SCAN): none, so it is a metal. The density of states at the Fermi level, averaged over about 0.1 eV, is 1.19 per eV per atom. Its spin polarisation is 72%, in favour of the minority spin."]}, "run_times": {"this_calculation": ["r²SCAN single point, 11 runs: from 5 s (4 atoms, 9×9×9 k-mesh, light settings) to 29 s (8 atoms, 864 k-points, spin-polarised) on 4 vCPUs (Intel Xeon), summing to 2.4 min.", "r²SCAN single point, 2 runs (16 atoms, spin-polarised): 11 s (216 k-points, light settings) and 13 s (480 k-points) on 16 vCPUs.", "r²SCAN relaxation (4 atoms, 9×9×9 k-mesh, spin-polarised, 6 steps): 13 s on 4 vCPUs (Intel Xeon).", "r²SCAN relaxation, 5 runs (spin-polarised): from 11 s (4 atoms, 16×16×16 k-mesh, 4 steps) to 44 s (16 atoms, 210 k-points, 11 steps) on 16 vCPUs, summing to 1.7 min.", "r²SCAN single point with band energies (4 atoms, 16×16×16 k-mesh, bands at 145 k-points, spin-polarised): 13 s on 4 vCPUs (Intel Xeon).", "Together these used 45 vCPU-minutes."]}}